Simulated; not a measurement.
{"formula": "Sc6Pd5Au", "space_group": "Cmmm", "property": "Mössbauer parameters", "of": {"nucleus": "197Au"}, "method": {"name": "r²SCAN", "program": "dft", "known_error": "Those of linear gold(I) were 11 to 38% too small, and those of square-planar gold(III) up to 1.9 mm/s off, most of all where the measured one is near zero."}, "notes": ["Spin–orbit coupling is left out, which can move the gradients at and beside Au. In our tests it moved some heavy elements' by next to nothing, and Bi's in Bi₂Se₃ by over half.", "The line was fitted to shifts from −1.47 to +2.45 mm/s, so one outside that range may be further off."], "caution": "Some of these results are doubtful; see the notes after them.", "structure": {"cell": {"a": 4.68, "b": 14.043, "c": 6.623}, "sites": [["Sc", "4k", 0, 0, 0.2468], ["Sc", "8n", 0, 0.3319, 0.2483], ["Pd", "2b", 0.5, 0, 0], ["Pd", "4i", 0, 0.1654, 0], ["Pd", "4j", 0, 0.1697, 0.5], ["Au", "2c", 0.5, 0, 0.5]], "relaxed_in": "r²SCAN", "starting_structure": "a calculated one from the Alexandria database"}, "values": {"sites": {"Au": {"isomer_shift_mm_per_s": null, "quadrupole_splitting_mm_per_s": -0.16}}}, "ground_state": {"method": "r²SCAN", "program": "dft", "energy_above_hull_meV_per_atom": 4, "magnetic_order": "none"}, "notes_on_the_results": {"notes": ["The parameters are for atoms at rest. Velocities are for the γ ray of 77.3 keV. The splitting has the sign of eQVzz, for the ground level's tabulated quadrupole moment Q of +547 mb (Stone, IAEA, INDC(NDS)-0833, 2021).", "At Au the isomer shift comes out as +6.39 mm/s.", "At Au, a coarser mesh of k-points changes the quadrupole splitting by 0.11 mm/s.", "So its gradient, in 10²¹ V/m², isn't given as a value: Vzz = −1.44 along c and η = 0.66.", "By Löwdin's projections in the DFT code, Au's d orbitals hold 9.58 electrons, and dxy + dx²−y² − (dxz + dyz)/2 − dz² is 0.00, with z along the axis of Vzz. These counts move charge from anions to cations, so they compare only between sites with like neighbours, and to about 0.03 electron. A positive imbalance makes Vzz more positive, but uneven p orbitals, which aren't counted, often outweigh it.", "The isomer shift is against a source in Pt, from the density at the nucleus by a straight line that is fitted to the measured shifts of 12 sites. It misses those by nearly a fifth of their range, so the shift isn't given as a value."]}, "run_times": {"this_property": ["r²SCAN single point with electric field gradients (12 atoms, 900 k-points): 86 s on 4 vCPUs (Intel Xeon).", "r²SCAN single point with electric field gradients on a coarser k-mesh as a check (12 atoms, 432 k-points): 82 s on 4 vCPUs (Intel Xeon).", "r²SCAN single point (12 atoms, 432 k-points): 32 s on 16 vCPUs (Intel Xeon).", "Together these used 20 vCPU-minutes."]}}